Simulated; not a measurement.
{"formula": "Cu2InVSe4", "space_group": "Ama2", "property": "electric field gradients and quadrupole couplings", "method": {"name": "r²SCAN", "program": "dft", "known_error": "In our tests on 74 crystals, 83 quadrupole couplings of various elements lay typically 10% from the measured ones, and within 25% four times in five, though small ones can be far off."}, "notes": ["The gradients are for atoms at rest. Vzz is the tensor's principal value of largest size. A coupling is the size of eQVzz/h, for the isotope's tabulated quadrupole moment Q (Stone, IAEA, INDC(NDS)-0833, 2021). A site's number counts its element's sites in the structure's order.", "Spin–orbit coupling is left out, which can move the gradients at and beside In. In our tests it moved some heavy elements' by next to nothing, and Bi's in Bi₂Se₃ by over half.", "The remaining notes are on the crystal's structure and ground state.", "r²SCAN puts Cu's and Ag's filled d levels too high, so such a compound's gap is typically 0.6 to 1.1 eV too narrow, and can close."], "caution": "Some of these results are doubtful; see the notes after them.", "values": {"sites": {"Cu1": {"Vzz_1e21_V_per_m2": 1.55, "asymmetry": 0.98, "isotope": "63Cu", "quadrupole_coupling_size_MHz": 8.26, "highest_NQR_line_MHz": 4.74}, "Cu2": {"Vzz_1e21_V_per_m2": -1.47, "asymmetry": 0.07, "Vzz_axis": "at 36° to its shortest bond (to Se)", "isotope": "63Cu", "quadrupole_coupling_size_MHz": 7.8, "highest_NQR_line_MHz": 3.9}, "In": {"Vzz_1e21_V_per_m2": -4.16, "asymmetry": 0.13, "isotope": "115In", "quadrupole_coupling_size_MHz": 77.6, "highest_NQR_line_MHz": 12.9}, "V": {"Vzz_1e21_V_per_m2": -1.15, "asymmetry": 0.88, "isotope": "51V", "quadrupole_coupling_size_MHz": 1.45, "highest_NQR_line_MHz": 0.285}, "Se1": {"Vzz_1e21_V_per_m2": 2.77, "asymmetry": 0.59}, "Se2": {"Vzz_1e21_V_per_m2": 6.54, "asymmetry": 0.91}, "Se3": {"Vzz_1e21_V_per_m2": 7.09, "asymmetry": 0.69}}}, "structure": {"cell": {"a": 7.598, "b": 18.852, "c": 5.548}, "sites": [["Cu", "4a", 0, 0, 0], ["Cu", "4b", 0.25, 0.1098, 0.4883], ["In", "4b", 0.25, 0.3154, 0.3517], ["V", "4b", 0.25, 0.1065, 0.9869], ["Se", "4b", 0.25, 0.0054, 0.7385], ["Se", "4b", 0.25, 0.2077, 0.7621], ["Se", "8c", 0.0012, 0.392, 0.7252]], "relaxed_in": "r²SCAN", "starting_structure": "a calculated one from the Open Quantum Materials Database"}, "ground_state": {"method": "r²SCAN", "program": "dft", "energy_above_hull_meV_per_atom": 115, "magnetic_order": "none"}, "notes_on_the_results": {"notes": ["By Löwdin's projections, Cu1's d orbitals hold 9.72 electrons, and dxy + dx²−y² − (dxz + dyz)/2 − dz² is 0.00, with z along the axis of Vzz; Cu2's d orbitals hold 9.72 electrons, and dxy + dx²−y² − (dxz + dyz)/2 − dz² is +0.03, with z along the axis of Vzz. These counts move charge from anions to cations, so they compare only between sites with like neighbours, and to about 0.03 electron. A positive imbalance makes Vzz more positive, but uneven p orbitals, which aren't counted, often outweigh it.", "Where the asymmetry is near 1, Vzz's sign and axis say little."]}, "run_times": {"this_property": ["r²SCAN single point with electric field gradients (16 atoms, 135 k-points): 1.8 min on 4 vCPUs (Intel Xeon).", "r²SCAN single point (16 atoms, 135 k-points): 2.5 min on 4 vCPUs (Intel Xeon).", "Together these used 17 vCPU-minutes."]}}